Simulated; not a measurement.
{"formula": "Na4Tb3PuS8", "space_group": "R-3m", "property": "effective masses", "method": {"name": "r²SCAN without spin–orbit coupling or phonons, as the bare bands' conductivity masses, averaged over each edge's carriers at 300 K", "program": "Our DFT code and BoltzTraP2 26.3.1 (and our DFT code for the ground state's spin–orbit coupling)"}, "notes": ["A carrier's mass is the harmonic mean over directions.", "The distance to the next band is the least at one k-point, among the states within 0.1 eV of the edge.", "The masses are averaged over magnetic domains.", "Real 4f levels, which are left out, can lie within the gap, and then take the place of a band edge.", "The moments are held in their order, which a real crystal may have lost at 300 K. Another order, even of nearly the same energy, can halve or double a heavy mass.", "Values are capped at 50 mₑ. A heavier mass is only rough, and the interpolation's noise can make it far too light.", "The calculated cell is nearly 8 copies of a smaller one. That folds the bands, so the next band can be the same one, brought from another wavevector.", "In reality an actinide's 5f bands are much changed by spin–orbit coupling and by correlation, which are left out, so the figures for any edge that is made of them are only a rough guide.", "The remaining notes are on the crystal's structure and ground state.", "Tb is calculated as trivalent, with its 4f electrons held in the core, so their moment and levels are left out. Its PAW file is pslibrary's, regenerated with an added f projector that was set by agreement with VASP.", "A partly filled 5f shell has several states in r²SCAN, and a calculation can end in one that is up to 0.1 eV per atom above the lowest, with another gap and another ranking of the magnetic orders.", "r²SCAN puts the filled 5f levels of plutonium too high and the empty ones too low, so the real gap may be much wider than r²SCAN's.", "With spin–orbit coupling a gap in r²SCAN is usually too narrow, so it needn't be nearer the real one than the gap without.", "r²SCAN can choose the wrong magnetic order, or give one to a crystal that really has none."], "caution": "Some of these results are doubtful; see the notes after them.", "structure": {"cell": {"a": 8.031, "c": 19.836}, "sites": [["Na", "3a", 0, 0, 0], ["Na", "9e", 0.5, 0, 0], ["Tb", "9d", 0.5, 0, 0.5], ["Pu", "3b", 0, 0, 0.5], ["S", "6c", 0, 0, 0.2431], ["S", "18h", 0.1646, 0.8354, 0.0901]], "relaxed_in": "r²SCAN", "starting_structure": "a calculated one from the Alexandria database"}, "values": {"electron_mass_mₑ": 11, "electron_masses_by_direction_mₑ": {"in the ab plane": 7.1, "along c": "over 50"}, "electron_density_of_states_mass_mₑ": 10, "effective_density_of_conduction_states_at_300_K_per_cm3": 8.5e+20, "distance_to_the_next_conduction_band_of_its_spin_eV": 0.02, "hole_mass_mₑ": "over 50", "hole_masses_by_direction_mₑ": {"in the ab plane": "over 50", "along c": "over 50"}, "hole_density_of_states_mass_mₑ": 20, "effective_density_of_valence_states_at_300_K_per_cm3": 2.2e+21, "distance_to_the_next_valence_band_of_its_spin_eV": 0.14}, "ground_state": {"method": "r²SCAN", "program": "Our DFT code, and our DFT code for spin–orbit coupling", "energy_above_hull_meV_per_atom": 1, "magnetic_order_without_4f_moments": "antiferromagnetic", "kind_of_order_is_decided_in_this_method": false}, "notes_on_the_results": {"notes": ["Electrons: 7.09 mₑ in the ab plane and 580 along c, with a harmonic mean of 10.6. Their density-of-states mass, with all bands and valleys, is 10.5 mₑ. At the edge's own wavevector, the next band of its spin lies 0.18 eV higher. Among the states within 0.1 eV of the edge, that vertical distance falls to about 0.02 eV.", "Holes: 400 mₑ in the ab plane and 4700 along c, with a harmonic mean of 570. Their density-of-states mass, with all bands and valleys, is 19.6 mₑ. At the edge's own wavevector, the next band of its spin lies 0.14 eV lower. Among the states within 0.1 eV of the edge, that vertical distance is no smaller.", "The gap of these bands, 0.98 eV, is well under HSE06's, 2.66, so their edges may be other states than the real ones, or have other shapes.", "The remaining notes are on the crystal's structure and ground state.", "The ground state's moments on plutonium are the spins alone, without the orbital moments that spin–orbit coupling brings. The real moments on plutonium, and their order, may be quite different, or they may vanish.", "The magnetic order is undecided, since the lowest states are too close to rank with confidence.", "The earlier builds can't add it with PAW files that hold 4f electrons in the core. The runs started from the ground state's moments, but not from its filling of the f orbitals, and may have ended in another. The two runs' gaps are 0.91 eV with the coupling and 1.12 eV without it, and the gap that is given adds that change to the ground state's own. The run with the coupling was started afresh, and also from the state without it. They ended up to 0.3 meV per atom apart, and the lowest is given, though there may be lower states. That one has probably filled other f orbitals than the run without the coupling, so its changes include that. The spins' common axis was held where it started, and another may be lower in energy."], "on_the_method": {"known_error": "We have no test on magnets or on bands as narrow as its electrons' and holes', whose masses depend strongly on the functional, and whose real carriers often hop as small polarons."}}, "run_times": {"this_property": ["Our DFT code, r²SCAN single point with band energies, 4 runs (32 atoms, 64 k-points, spin-polarised): from 2.1 min (bands at 23 k-points) to 8.5 min (bands at 320 k-points) on 16 vCPUs (Intel Xeon), summing to 24 min.", "BoltzTraP2, band interpolation and Boltzmann transport (32 atoms, 16 bands, 150 irreducible k-points): 3 s on 4 vCPUs (AMD EPYC).", "Together these used 6.3 vCPU-hours."]}}